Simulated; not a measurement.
{"formula": "FeSi", "space_group": "P2_13", "property": "the elastic constants, and the bulk, shear and Young's moduli, in a hybrid", "method": {"name": "small strains in a hybrid, starting from the crystal as relaxed in HSEsol", "program": "dft", "run_in": "HSEsol", "as_run": ["The DFT code strained the relaxed crystal in HSEsol. Its stresses aren't corrected for its coarse k-mesh, since r²SCAN may not hold this insulator's state."], "in_general": "The crystal is strained slightly along each independent direction, in the hybrid that relaxed it and its own magnetic order. Each cell's atoms are relaxed on a coarse k-mesh, and r²SCAN's change of stress on a fine one corrects for that, except in a magnetic or correlated insulator, or where a strain nearly closes r²SCAN's gap. The moduli are Hill's means at 0 K. The DFT code relaxes the crystal and each strained cell's atoms, and gives the stresses. Our own scripts combine them and fit the constants."}, "caution": "Some of these results are doubtful; see the notes after them.", "values": {"bulk_modulus_in_GPa": 173, "shear_modulus_in_GPa": 136, "Young's_modulus_in_GPa": 323}, "structure": {"cell": {"a": 4.452}, "sites": [["Fe", "4a", 0.111, 0.111, 0.111], ["Si", "4a", 0.404, 0.404, 0.404]], "relaxed_in": "HSEsol", "starting_structure": "a calculated one from the Materials Project"}, "notes_on_the_results": {"notes": ["The DFT code strained the relaxed crystal in HSEsol. Its stresses aren't corrected for its coarse k-mesh, since r²SCAN may not hold this insulator's state.", "Elastic constants in GPa (atoms relaxed under strains of about 1%, averaged over magnetic domains): C₁₁ = 339, C₁₂ = 90.5, C₄₄ = 144.", "A polycrystal, by Hill's mean: bulk modulus 173 GPa, shear modulus 136 GPa, Young's modulus 323 GPa, Poisson's ratio 0.19."]}, "run_times": {"this_calculation": ["HSEsol relaxation in a fixed cell for the elastic constants, 9 runs (16 atoms, 64 k-points, spin-polarised): from 10 min (5 steps) to 57 min (6 steps) on 16 vCPUs, summing to 4.1 h."]}}